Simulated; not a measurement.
{"formula": "Y2H4S", "space_group": "R-3m", "property": "spin–orbit splittings at the band edges", "method": {"name": "r²SCAN with spin–orbit coupling", "program": "dft", "known_error": "In our tests on 11 semiconductors with no atom heavier than tellurium, r²SCAN's split-off energies were typically 5% under the measured ones (in Carrier and Wei, arXiv:cond-mat/0403409), while its gaps are usually too narrow, and its spin splittings have had only one test against measurement (Sakano et al., arXiv:1205.3005)."}, "notes": ["The bands, and so the gap, were made self-consistent with spin–orbit coupling, with no atom moved.", "The crystal has an inversion, which with time reversal keeps every level twofold, so no band's spins are split.", "Coordinates of k are in the reciprocal axes of the conventional cell.", "The remaining notes are on the crystal's structure and ground state.", "The gap in r²SCAN is typically 20 to 30% too narrow, by our tests."], "values": {"r²SCAN_gap_without_the_coupling_eV": 1.5, "r²SCAN_gap_with_the_coupling_eV": 1.5, "valence_top_at": "Γ", "conduction_bottom_at": "near k = (0.13, 0.14, 0.01)", "valence_spin_splitting_meV": 0, "valence_spin_splitting_coefficient_α_eV_Å": 0, "conduction_spin_splitting_meV": 0, "conduction_spin_splitting_coefficient_α_eV_Å": 0}, "structure": {"cell": {"a": 3.718, "c": 20.879}, "sites": [["Y", "6c", 0, 0, 0.2438], ["H", "6c", 0, 0, 0.1374], ["H", "6c", 0, 0, 0.4323], ["S", "3a", 0, 0, 0]], "relaxed_in": "r²SCAN", "starting_structure": "a calculated one from the Alexandria database"}, "ground_state": {"method": "r²SCAN", "program": "dft", "energy_above_hull_meV_per_atom": 0, "magnetic_order": "none"}, "notes_on_the_results": {"notes": ["Without the coupling, neither edge is a threefold level that lies clear of the other bands, so no split-off energy is given."]}, "run_times": {"this_property": ["r²SCAN+SOC single point with band energies (7 atoms, 108 k-points, with a search for the band edges over many further k-points): 4 s on 16 vCPUs (Intel Xeon)."]}}